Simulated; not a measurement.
{"formula": "Y2NiPtO6", "space_group": "P2_1/c", "property": "magnetic ordering temperature, exchange couplings and magnons", "method": {"name": "r²SCAN+U (U = 2.4 eV on Ni) fit to collinear orders' energies, with a classical Monte Carlo", "program": "The DFT code and UppASD 6.0.2", "known_error": "On oxides and fluorides with a U it was mostly too low, and came within a quarter of the measured ordering temperature for 7 of 9 in our first test but only 1 of 11 in a second, where it gave 0.1 to 2 times the measured one, and it was far too high for a ferromagnetic iodide."}, "notes": ["The couplings are from the energies of collinear orders, with the relaxed crystal held. 18 runs were made, in cells of up to 40 atoms. The k-meshes have 24 to 48 points.", "The Curie–Weiss temperature is much rougher than an ordering temperature, and can have the wrong sign where couplings compete.", "A coupling's neighbours are the number of such pairs that an atom of its first site has, on average.", "With the same couplings, quantum spins S would have mean-field and Curie–Weiss temperatures (S + 1)/S times as large as these classical ones.", "With a U the couplings and magnons may still be too strong. Classical spins order too low, which can hide that in the temperature.", "The values leave out spin–orbit coupling.", "The remaining notes are on the crystal's structure and ground state.", "In our tests on oxides of divalent Mn or Ni, the gap in r²SCAN with a U was mostly too narrow, by up to 1.8 eV.", "r²SCAN+U can choose the wrong magnetic order, or give one to a crystal that really has none."], "values": {"curie_temperature_K": 9.9, "mean_field_temperature_K": 13, "curie_weiss_temperature_K": 13, "model_keeps_the_order": true, "magnon_bandwidth_meV": 4.7, "spin_wave_stiffness_meV_Å2": 15, "exchange_stiffness_pJ_per_m": 0.11, "mean_spins_with_what_they_induce_μB": {"Ni": 2.0}, "chief_couplings": [{"pair": "Ni–Ni", "distance_Å": 5.28, "neighbours": 2, "J_meV": 0.01}, {"pair": "Ni–Ni", "distance_Å": 5.44, "neighbours": 4, "J_meV": 0.33}, {"pair": "Ni–Ni", "distance_Å": 5.44, "neighbours": 4, "J_meV": 0.2}, {"pair": "Ni–Ni", "distance_Å": 5.7, "neighbours": 2, "J_meV": 0.27}, {"pair": "Ni–Ni", "distance_Å": 7.6, "neighbours": 2, "J_meV": 0.34}, {"pair": "Ni–Ni", "distance_Å": 7.77, "neighbours": 2, "J_meV": -0.05}]}, "structure": {"cell": {"a": 5.278, "b": 5.7, "c": 9.252, "beta": 124.73}, "sites": [["Y", "4e", 0.2736, 0.078, 0.7495], ["Ni", "2a", 0, 0, 0], ["Pt", "2d", 0.5, 0, 0.5], ["O", "4e", 0.1276, 0.047, 0.2513], ["O", "4e", 0.2456, 0.6907, 0.0594], ["O", "4e", 0.3799, 0.1956, 0.0607]], "relaxed_in": "r²SCAN+U (U = 2.4 eV on Ni)", "starting_structure": "a calculated one from the Alexandria database"}, "ground_state": {"method": "r²SCAN+U", "program": "dft", "energy_above_hull_meV_per_atom": 23, "magnetic_order": "ferromagnetic"}, "notes_on_the_results": {"notes": ["They are fitted to E = −Σ J e·e over pairs of unit vectors, so a positive J favours parallel spins. There are 7 couplings, out to 9.3 Å, which take in those of longer bonds. Of the couplings, 1 is too small to tell from none, and taken as none. The fit has no separate term for 4 bonds within that reach, the shortest at 7.77 Å, so their couplings are either missing or taken in by others. The fit misses the energies by 0.01 meV per spin, where those energies span 2.3 meV per spin.", "All of one atom's couplings add up to: Ni +3.28 meV.", "In the model this order is stable against every small turn, so no spiral, canting or other order lies lower.", "The magnons are from linear spin-wave theory without anisotropy. Their stiffness is the geometric mean of three principal values that run from 6.1 to 35 meV Å²."]}, "run_times": {"this_property": ["r²SCAN+U single point, 17 runs (spin-polarised): from 11 s (40 atoms, 24 k-points) to 30 s (40 atoms, 3×3×3 k-mesh) on 16 vCPUs (AMD EPYC), summing to 5.3 min.", "r²SCAN+U single point (20 atoms, 48 k-points, spin-polarised): 21 s on 4 vCPUs (AMD EPYC).", "UppASD, classical Heisenberg Monte Carlo temperature scan with the model's ground state and spin waves (2 spins and 16 couplings per cell, supercells of some thousands of spins): 15 s on 16 vCPUs (AMD EPYC).", "Together these used 90 vCPU-minutes."]}}